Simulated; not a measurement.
{"formula": "C6H12CuN6O10", "space_group": "P-1", "property": "magnetic ground state among collinear orders", "method": {"name": "r²SCAN+U+rVV10 (U = 3 eV on Cu)", "program": "dft", "known_error": "It can choose the wrong order, or give one to a crystal that really has none, and on three antiferromagnets of divalent Cu in our tests, r²SCAN with a U made the strongest coupling 1.3 to 1.9 times the measured one. Its competing phases and elements may have used any of our builds. Put on one zero, their energies agreed within 0.13 meV per atom in nine of ten, but about one magnetic run in fifty ended in another state."}, "notes": ["The moments are spins alone, and a site's is that within a sphere whose radius is about 0.4 of its atom's shortest bond.", "A label such as O1 counts that element's sites, in the structure's order.", "In our tests on ten oxides and oxychlorides of divalent Cu, the gap in r²SCAN with a U missed measured ones by 0.4 eV on average, and was from 1.0 too narrow to 0.4 too wide."], "caution": "Some of these results are doubtful; see the notes after them.", "structure": {"cell": {"a": 6.771, "b": 6.957, "c": 7.395, "alpha": 89.82, "beta": 69.46, "gamma": 73.59}, "sites": [["Cu", "1a", 0, 0, 0], ["C", "2i", 0.0579, 0.6545, 0.2066], ["C", "2i", 0.1266, 0.7717, 0.3323], ["C", "2i", 0.2839, 0.8802, 0.2139], ["O", "2i", 0.0378, 0.2569, 0.9021], ["O", "2i", 0.2413, 0.9872, 0.0857], ["O", "2i", 0.2554, 0.8255, 0.6969], ["O", "2i", 0.3946, 0.3318, 0.4519], ["O", "2i", 0.4282, 0.5916, 0.8317], ["N", "2i", 0.0903, 0.4613, 0.2236], ["N", "2i", 0.4286, 0.6934, 0.6949], ["N", "2i", 0.4625, 0.8685, 0.2499], ["H", "2i", 0.0266, 0.1132, 0.5794], ["H", "2i", 0.0537, 0.3772, 0.1346], ["H", "2i", 0.1824, 0.3947, 0.3024], ["H", "2i", 0.1949, 0.6771, 0.4262], ["H", "2i", 0.4278, 0.0671, 0.8393], ["H", "2i", 0.503, 0.7876, 0.3541]], "relaxed_in": "r²SCAN+U+rVV10 (U = 3 eV on Cu)", "starting_structure": "a measured one from the Crystallography Open Database"}, "values": {"magnetic_order": "ferromagnetic", "kind_of_order_is_decided_in_this_method": false, "net_moment_μB_per_formula_unit": 1.0, "magnetisation_T": 0.037, "site_moments_μB": {"Cu": 0.74, "O1": 0.04, "O2": 0.04}}, "ground_state": {"method": "r²SCAN+U+rVV10", "program": "dft", "energy_above_hull_meV_per_atom": 308}, "notes_on_the_results": {"notes": ["The lowest orders that were compared lie within 1 meV per magnetic atom of each other, so in this method the crystal would order only below about 10 K, if at all, unless other pairs of spins couple more strongly.", "The lowest calculated mixture of competing phases rests on the fitted energy of Cu, with which that metal's compounds are usually off by 0.1 eV for each of its atoms, and seldom by over 0.3. Alloys and other metal-rich compounds of Cu are left out in r²SCAN+U+rVV10, and one of them might lower the mixture.", "The magnetic order is undecided, since the lowest states are too close to rank with confidence. One of them has opposed spins and no net moment, and the values are for another.", "This is the lowest state found from nine collinear starts. With the full k-points, and relaxed only where that promised a gain, the best other state, in which the share of Cu–Cu pairs that are opposed is all at 6.77 Å, all at 6.96 Å and all at 7.39 Å, lies within 0.1 meV per Cu of it.", "The electrons with a U may settle in several states, and this is the lowest that a search found in this cell."]}}